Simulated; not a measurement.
{"material": "amorphous Al₉₅Si₅ oxynitride with 10% N", "family": "amorphous high-κ oxides", "design": {"base": "Al", "second": "Si", "second_percent": 5, "third": null, "third_percent": 0, "fourth": null, "fourth_percent": 0, "nitrogen": 10}, "nominal_atomic_percent": {"Al": 38.74, "N": 5.92, "O": 53.3, "Si": 2.04}, "method": "One cell of this glass, which learned potentials quenched from the melt and DFT then relaxed. One cell's values scatter about the glass's. Springs kept the hot anions from pairing. So fast a quench leaves more disorder than a real glass has, and the composition may really crystallise or unmix. VASP then calculated the cells in r²SCAN+rVV10 at one k-point, without spin. A cell counts as relaxed if no force is over 0.15 eV/Å. A learned potential proposes how the ions follow a strain or a field, and directions in which it slides are pinned. That can leave one cell's modulus a fifth too high. The moduli are Voigt's averages, an upper bound. Neighbours are counted within 1.32 times the cation's usual distance to its three nearest anions, and their means are over the cations. The mean bond length averages each kind of bond's median. The formation energy is from the elements' crystals and molecules, whose runs had their own cutoff and k-meshes, with no correction. The electrons' responses are plain r²SCAN's. The spectrum is of independent electrons on a finer mesh, with the empty bands raised by HSE06's shift. Tauc's line is fitted where α is 30,000 to 200,000 per cm, and no gap is given where it ends well below the cells' lowest transitions. The index is at 633 nm, from ε∞ in a finite field, with that spectrum's dispersion.", "check_against_measurements": {"summary": "Against measurements on dense films and bulk glasses of oxides and oxynitrides, this method's mean error, and its root-mean-square error in a change, were: density 1% low and 5% (45 cases); Young's modulus 18% low and 21% (29 cases); index 1% high and 3% (34 cases); dielectric constant κ 3% low and 37% (76 cases); Tauc gap 13% low and 23% (31 cases, and 1 with no value). Over amorphous materials of all sorts, they were 1% high and 2% for 50 bond lengths, and 1% high and 13% for 53 coordination numbers. No formation energy or thermal conductivity was compared.", "properties": {"density": {"bar": "met", "least_change_taken_as_resolved": "12%"}, "Young's modulus": {"bar": "missed, with an error in a change of 21% (23% among films), against a bar of 11% and 64% for predicting no change", "least_change_taken_as_resolved": "26%"}, "refractive index": {"bar": "missed, with an error in a change of 4.1% among films, against a bar of 3.5% and 19% for predicting no change", "least_change_taken_as_resolved": "7%"}, "dielectric constant κ": {"bar": "missed, with an error in a change of 37% (45% among films), against a bar of 15% and 90% for predicting no change", "least_change_taken_as_resolved": "57%"}, "Tauc gap": {"bar": "missed, with an error in a change of 23%, against a bar of 9% and 39% for predicting no change", "least_change_taken_as_resolved": "26%"}, "mean bond length": {"bar": "missed, with an error in a change of 2.7% among films, against a bar of 2% and 22% for predicting no change", "least_change_taken_as_resolved": "4%"}, "mean coordination number": {"bar": "missed, with an error in a change of 13% (15% among films), against a bar of 10% and 69% for predicting no change", "least_change_taken_as_resolved": "17%"}}}, "atoms_in_the_cell": {"Al": 38, "N": 6, "O": 52, "Si": 2}, "density_g_per_cm3": 2.99, "youngs_modulus_gpa": 147.654, "mean_coordination": 4.425, "mean_bond_length_angstrom": 1.807, "formation_energy_ev_per_atom": -2.967, "static_dielectric_constant": 8.132, "refractive_index": 1.694, "tauc_gap_ev": 4.959, "bulk_modulus_gpa": 120.021, "shear_modulus_gpa": 57.011, "electronic_dielectric_constant": 2.821, "hse06_gap_between_levels_at_gamma_ev": 4.05, "failures": [], "structure_from_the_learned_potential": {"cubic_cell_side_angstrom": 10.363, "positions_angstrom": {"Al": [[6.177, 2.291, 3.332], [4.845, 7.746, 4.287], [3.155, 2.232, 2.003], [1.641, 1.083, 8.586], [8.497, 8.201, 6.14], [7.81, 0.862, 1.23], [2.906, 5.425, 3.379], [1.525, 8.656, 9.626], [0.471, 0.61, 0.954], [7.881, 6.54, 8.616], [7.221, 4.029, 1.128], [6.736, 9.112, 10.09], [8.237, 0.491, 5.645], [1.704, 4.479, 5.899], [1.036, 1.107, 5.451], [4.225, 2.118, 7.355], [4.911, 10.181, 2.06], [8.406, 6.441, 1.234], [1.301, 5.855, 0.459], [4.099, 4.809, 0.975], [5.471, 4.685, 8.804], [3.389, 2.801, 4.656], [2.525, 3.659, 9.466], [3.884, 10.182, 5.986], [0.199, 6.705, 4.431], [5.489, 7.808, 7.28], [9.542, 4.37, 9.349], [4.259, 9.583, 8.996], [3.209, 6.466, 8.336], [0.522, 9.257, 6.683], [5.317, 4.704, 6.034], [8.911, 1.901, 3.441], [0.374, 6.581, 7.349], [7.4, 8.703, 3.187], [8.919, 1.018, 8.501], [7.445, 3.251, 7.475], [2.438, 8.671, 3.966], [10.336, 8.146, 1.898]], "N": [[5.534, 3.377, 7.472], [2.102, 9.832, 5.389], [7.43, 2.462, 1.939], [4.656, 1.493, 2.694], [2.624, 2.517, 8.158], [10.236, 7.654, 5.929]], "O": [[1.969, 5.775, 7.269], [2.125, 7.031, 9.808], [4.315, 0.361, 7.646], [9.799, 0.884, 4.757], [5.991, 8.952, 8.54], [7.865, 0.206, 9.93], [5.687, 6.134, 4.968], [3.227, 7.067, 4.227], [7.372, 1.38, 4.319], [1.391, 5.411, 4.349], [5.005, 9.641, 0.318], [2.97, 3.567, 3.159], [5.727, 4.439, 0.258], [7.594, 7.441, 10.19], [7.811, 9.166, 4.824], [10.248, 6.572, 1.141], [8.997, 9.716, 7.01], [7.265, 5.423, 2.305], [7.212, 4.954, 8.566], [7.749, 4.236, 6.046], [2.516, 10.086, 9.399], [3.696, 5.084, 9.423], [9.578, 6.022, 8.572], [8.653, 7.984, 2.247], [4.969, 6.029, 7.497], [3.596, 4.341, 5.571], [0.617, 9.193, 0.706], [9.414, 0.762, 2.007], [0.699, 0.672, 7.16], [10.294, 4.705, 6.309], [0.924, 4.379, 9.876], [7.337, 7.345, 7.132], [4.989, 8.742, 5.772], [5.945, 3.924, 4.088], [6.796, 9.912, 2.004], [0.888, 8.032, 3.344], [3.348, 3.214, 0.584], [8.834, 2.899, 8.71], [7.822, 1.486, 7.089], [1.718, 2.687, 5.325], [4.204, 1.562, 5.578], [0.724, 8.299, 8.149], [9.4, 3.441, 4.032], [2.529, 5.595, 1.612], [6.161, 7.497, 3.145], [8.616, 4.811, 0.409], [3.764, 8.104, 8.093], [4.019, 9.146, 3.211], [8.967, 5.961, 4.368], [4.662, 5.477, 2.566], [0.129, 1.042, 9.609], [1.819, 1.184, 1.785]], "Si": [[6.058, 5.538, 3.437], [9.075, 4.528, 5.162]]}}, "structure_relaxed_by_dft": {"cubic_cell_side_angstrom": 10.351, "positions_angstrom": {"Al": [[6.173, 2.287, 3.333], [4.837, 7.738, 4.284], [3.15, 2.227, 2.003], [1.634, 1.087, 8.579], [8.486, 8.19, 6.128], [7.804, 0.861, 1.221], [2.896, 5.421, 3.367], [1.525, 8.647, 9.609], [0.472, 0.609, 0.961], [7.872, 6.536, 8.609], [7.223, 4.024, 1.128], [6.73, 9.1, 10.087], [8.216, 0.487, 5.641], [1.71, 4.479, 5.902], [1.027, 1.112, 5.449], [4.224, 2.116, 7.348], [4.901, 10.165, 2.05], [8.401, 6.433, 1.235], [1.297, 5.854, 0.453], [4.092, 4.798, 0.979], [5.471, 4.675, 8.799], [3.381, 2.809, 4.659], [2.521, 3.659, 9.45], [3.874, 10.173, 5.984], [0.195, 6.693, 4.414], [5.488, 7.798, 7.267], [9.535, 4.37, 9.332], [4.261, 9.571, 8.986], [3.214, 6.462, 8.33], [0.514, 9.249, 6.668], [5.334, 4.688, 6.024], [8.893, 1.891, 3.437], [0.374, 6.576, 7.34], [7.386, 8.697, 3.178], [8.914, 1.017, 8.483], [7.437, 3.247, 7.47], [2.429, 8.665, 3.966], [10.321, 8.147, 1.891]], "N": [[5.535, 3.368, 7.468], [2.087, 9.825, 5.392], [7.442, 2.46, 1.95], [4.665, 1.495, 2.671], [2.62, 2.519, 8.137], [10.227, 7.644, 5.913]], "O": [[1.971, 5.775, 7.262], [2.131, 7.025, 9.797], [4.322, 0.363, 7.641], [9.783, 0.87, 4.752], [5.988, 8.927, 8.539], [7.855, 0.211, 9.908], [5.679, 6.132, 4.965], [3.218, 7.057, 4.217], [7.355, 1.373, 4.318], [1.388, 5.401, 4.346], [4.992, 9.621, 0.315], [2.972, 3.565, 3.155], [5.723, 4.419, 0.262], [7.578, 7.429, 10.186], [7.789, 9.155, 4.817], [10.238, 6.575, 1.133], [8.984, 9.702, 7.0], [7.259, 5.418, 2.3], [7.21, 4.946, 8.559], [7.732, 4.235, 6.038], [2.516, 10.078, 9.382], [3.698, 5.08, 9.416], [9.571, 6.024, 8.565], [8.644, 7.97, 2.254], [4.968, 6.026, 7.501], [3.597, 4.342, 5.574], [0.616, 9.186, 0.694], [9.402, 0.748, 2.011], [0.678, 0.68, 7.16], [10.282, 4.711, 6.306], [0.925, 4.381, 9.857], [7.332, 7.33, 7.118], [4.977, 8.734, 5.766], [5.936, 3.919, 4.091], [6.79, 9.897, 1.987], [0.891, 8.019, 3.333], [3.332, 3.205, 0.581], [8.828, 2.899, 8.695], [7.813, 1.487, 7.076], [1.713, 2.691, 5.323], [4.198, 1.562, 5.567], [0.721, 8.293, 8.136], [9.404, 3.415, 4.047], [2.522, 5.586, 1.606], [6.148, 7.486, 3.135], [8.618, 4.805, 0.412], [3.757, 8.101, 8.076], [4.008, 9.141, 3.206], [8.954, 5.946, 4.346], [4.655, 5.469, 2.563], [0.132, 1.057, 9.612], [1.82, 1.165, 1.811]], "Si": [[6.054, 5.538, 3.434], [9.063, 4.519, 5.155]]}}, "run_times": ["melt and quench on the learned potential PET-MAD-S 1.6 (with VASP's single points, to correct its pressure), 6 runs (98 to 103 atoms): 5,340 to 6,375 s each on 4 vCPUs (AMD EPYC).", "r²SCAN+rVV10 relaxation in VASP, 6 runs (98 to 103 atoms): 169 to 794 s each on 16 vCPUs (AMD EPYC, Intel Xeon).", "r²SCAN response to a field in VASP, 4 runs (98 to 103 atoms): 438 to 666 s each on 16 vCPUs (AMD EPYC, Intel Xeon).", "r²SCAN+rVV10 force constants in VASP, 4 runs (98 to 103 atoms): 441 to 677 s each on 16 vCPUs (AMD EPYC, Intel Xeon).", "r²SCAN+rVV10 elastic constants in VASP, 6 runs (98 to 103 atoms): 648 to 967 s each on 16 vCPUs (AMD EPYC, Intel Xeon).", "HSE06 levels in VASP, 4 runs (98 to 103 atoms): 62 to 143 s each on 16 vCPUs (Intel Xeon).", "r²SCAN optical spectrum in VASP, 4 runs (98 to 103 atoms): 359 to 631 s each on 16 vCPUs (AMD EPYC, Intel Xeon)."]}